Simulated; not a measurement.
{"formula": "Co3CrN4", "space_group": "I-42m", "property": "band gap", "method": {"name": "HSE06, without phonons or spin–orbit coupling", "program": "dft", "known_error": "In our tests HSE06 and r²SCAN disagreed on which magnets are half-metals, as on Co₂MnSi and Co₂FeSi, and we have no test of one spin's gap against measurement."}, "notes": ["HSE06 exaggerates a metal's splitting of the spins, and can make a half-metal of one that really has no such gap, or no moments.", "The calculation keeps the crystal's symmetry, so it could miss a gap that needs orbitals or charges to order, or atoms to pair.", "The remaining notes are on the crystal's structure and ground state.", "r²SCAN can give a metal moments that are too large, or that the real one lacks, and can choose the wrong order.", "r²SCAN puts the magnetic metals Cr, Fe and Co too low in energy beside many of their compounds, so this crystal's energy above the hull may be too high."], "caution": "The crystal's structure or ground state is in some doubt; see the notes after the results.", "values": {"band_gap_eV": 0.0, "gap_of_one_spin_eV": 0.46}, "structure": {"cell": {"a": 4.291, "c": 8.685}, "sites": [["Co", "2a", 0, 0, 0], ["Co", "4d", 0, 0.5, 0.25], ["Cr", "2b", 0, 0, 0.5], ["N", "8i", 0.2408, 0.2408, 0.3786]], "relaxed_in": "r²SCAN", "starting_structure": "a calculated one from the Alexandria database"}, "ground_state": {"method": "r²SCAN", "program": "dft", "energy_above_hull_meV_per_atom": 123, "band_gap_eV": 0.0, "magnetic_order": "ferrimagnetic", "kind_of_order_is_decided_in_this_method": false}, "notes_on_the_results": {"notes": ["It is a half-metal in HSE06: the minority spin has a gap of 0.46 eV, with the Fermi level about 0.3 eV above the gap's lower edge.", "In r²SCAN it isn't a half-metal.", "The remaining notes are on the crystal's structure and ground state.", "The magnetic order is undecided, since the lowest states are too close to rank with confidence."]}, "run_times": {"this_property": ["HSE06 single point with band energies, 2 runs (8 atoms, 243 k-points, bands at 10 k-points, spin-polarised): 40 to 45 s each on 16 vCPUs (AMD EPYC).", "PBEsol+U single point, 4 runs (8 atoms, 32 k-points, spin-polarised): 5 to 7 s each on 4 vCPUs (AMD EPYC), summing to 25 s.", "PBEsol+U search for the lowest filling of the orbitals (8 atoms, 32 k-points, spin-polarised, light settings): 10 s on 4 vCPUs (AMD EPYC).", "Together these used 25 vCPU-minutes."]}}